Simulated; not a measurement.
{"formula": "Ba3Au2Sb2", "space_group": "C2/m", "property": "Mössbauer parameters", "of": {"nucleus": "121Sb"}, "method": {"name": "r²SCAN+rVV10", "program": "dft", "known_error": "In our tests its isomer shifts missed 16 measured ones by 0.5 mm/s on average, and its quadrupole couplings missed 83 measured ones of various elements, three of them Sb's, by 10% in the median."}, "notes": ["The parameters are for atoms at rest. Velocities are for the γ ray of 37.13 keV. The coupling is eQVzz, for the ground level's tabulated quadrupole moment Q of −543 mb (Stone, IAEA, INDC(NDS)-0833, 2021).", "The isomer shift is against InSb, from the density at the nucleus by a straight line that is fitted to the measured shifts of 16 sites. In our tests that line put InSb itself at +0.47 mm/s, and not at zero. How well it ranks similar crystals hasn't been tested.", "Spin–orbit coupling is left out, which can move the gradients at and beside Au and Sb. In our tests it moved some heavy elements' by next to nothing, and Bi's in Bi₂Se₃ by over half."], "values": {"sites": {"Sb": {"isomer_shift_mm_per_s": 0.13, "quadrupole_coupling_mm_per_s": -14.56, "Vzz_1e21_V_per_m2": 33.2, "asymmetry": 0.57, "Vzz_axis": "towards a neighbouring Sb"}}}, "structure": {"cell": {"a": 12.142, "b": 4.943, "c": 8.414, "beta": 110.01}, "sites": [["Ba", "2a", 0, 0, 0], ["Ba", "4i", 0.1729, 0, 0.6522], ["Au", "4i", 0.3057, 0, 0.0617], ["Sb", "4i", 0.4652, 0, 0.664]], "relaxed_in": "r²SCAN+rVV10", "starting_structure": "a calculated one from the Alexandria database"}, "ground_state": {"method": "r²SCAN+rVV10", "program": "dft", "energy_above_hull_meV_per_atom": 106, "magnetic_order": "none"}, "notes_on_the_results": {"notes": ["By Löwdin's projections, Sb's valence shell holds 1.58 s and 3.74 p electrons, of which the p orbital along the axis of Vzz holds 1.02 electrons, and the two across it 1.36 each on average. These counts move charge from anions to cations, so they compare only between sites with like neighbours, and to about 0.03 electron. In our tests such counts followed large changes of a gradient, but not always those of about 10%. In a few test crystals an s electron was worth about −19 mm/s of shift, and a p electron +1."]}, "run_times": {"this_property": ["r²SCAN+rVV10 single point with electric field gradients, 2 runs (7 atoms): 18 s (972 k-points) and 27 s (1,728 k-points) on 16 vCPUs.", "r²SCAN+rVV10 single point (7 atoms, 400 k-points): 14 s on 16 vCPUs (AMD EPYC).", "Together these used 16 vCPU-minutes."]}}